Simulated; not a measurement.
{"formula": "BaGe2", "space_group": "P-3m1", "property": "orbital make-up of the electronic states", "method": {"name": "r²SCAN, with Löwdin's projections of the states", "program": "our DFT code", "known_error": "In our tests on 61 crystals, our DFT code and VASP agreed within 0.05 eV on a centre and 1 point on a share nine times in ten, but another choice of orbitals often changes a share by 10 to 60% of itself, and typically moves a centre by 0.1 eV, or by 0.3 for an early metal's d and 0.7 for a metal's p."}, "notes": ["Our DFT code projects the states on free atoms' orbitals, made orthogonal by Löwdin's method, and our own script averages over energy, so counts and shares are approximate.", "A shell's centre is the mean energy of the middle 80% of its filled states, over all its element's atoms, and its marks are the means around their 10% and 90% points. Its count includes its share of the bonds, so a formally empty shell has one too.", "Energies are from the Fermi level, and states are counted down to −17 eV. A shell may have gaps between its marks, so its centre is a mean and needn't be a level. Weight in a distant band can pull a mark far out, and the centre too.", "Densities of states are of both spins, and are converged to about 5%, except beside narrow peaks and in dips. Those at the Fermi level are averaged over about 0.1 eV, so beside a steep edge they take in its tail.", "The rest of the states lies in shells that aren't named, such as most elements' outer s, or in no orbital, as between the atoms. Most metals' empty p shells aren't projected on, so their neighbours' counts and shares take in part of that weight.", "The empty d shell of Ba is projected on for the shares, and not for the counts.", "The d shell of Ba is wide enough to take in part of the neighbours' states, so its weight at the Fermi level can be too high.", "These states are calculated without spin–orbit coupling, which would split Ba 5p."], "caution": "The crystal's structure or ground state is in some doubt; see the notes after the results.", "values": {"filled_shells": {"Ba 5p": {"electrons_per_atom": 5.9, "centre_eV": -14.07, "lower_mark_eV": -14.4, "upper_mark_eV": -13.3}, "Ge 4s": {"electrons_per_atom": 1.5, "centre_eV": -8.64, "lower_mark_eV": -11.1, "upper_mark_eV": -4.4}, "Ge 4p": {"electrons_per_atom": 3.1, "centre_eV": -3.06, "lower_mark_eV": -8.6, "upper_mark_eV": -1.1}}, "states_at_the_fermi_level_per_eV_per_atom": 0.097, "mean_states_per_eV_per_atom_in_ranges_from_the_fermi_level": {"−1.5 to 0 eV": 0.31, "−0.3 to 0 eV": 0.089, "0 to 0.3 eV": 0.097, "0 to 1.5 eV": 0.4}, "shares_at_the_fermi_level_percent": {"Ge 4p": 42, "Ba 5d": 39, "Ge 4s": 13, "the rest": 6}, "states_at_the_fermi_level_per_eV_per_atom_of_its_element": {"Ba 5d": 0.11, "Ge 4s": 0.019, "Ge 4p": 0.061}}, "structure": {"cell": {"a": 4.245, "c": 5.369}, "sites": [["Ba", "1a", 0, 0, 0], ["Ge", "2d", "1/3", "2/3", 0.4136]], "relaxed_in": "r²SCAN", "starting_structure": "a calculated one from the Alexandria database"}, "ground_state": {"method": "r²SCAN", "program": "our DFT code", "energy_above_hull_meV_per_atom": 26, "magnetic_order": "none"}, "notes_on_the_results": {"notes": ["Within 1.5 eV of the Fermi level the density of states, per eV and atom and averaged over about 0.1 eV, is highest (0.75) at the upper end of that range. Within 1.5 eV of the Fermi level it is lowest (0.073) at −0.05 eV.", "The remaining notes are on the crystal's structure and ground state.", "The crystal lies 26 meV per atom above another structure of this formula, one from the Materials Project in space group Pnma."]}, "run_times": {"this_property": ["Our DFT code, r²SCAN single point with density of states, 2 runs (3 atoms, 700 k-points, 3,888-point k-mesh for the density of states): 23 to 25 s each on 4 vCPUs (Intel Xeon).", "Of these, the runs added for the analysis of the shells (methods run: r²SCAN) used 92 vCPU-seconds.", "Of these, the runs added for the analysis of the Fermi level (methods run: r²SCAN) used 1.7 vCPU-minutes.", "A calculation may also rest on runs that weren't added for it."]}}